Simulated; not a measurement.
{"property": "adsorption energy", "adsorbate": "GaCl3", "adsorbate_name": "gallium trichloride", "adsorbate_formula": "Cl3Ga", "surface": "bare monoclinic ZrO₂(-111)", "series": ["Adsorption of compounds of Ga on bare monoclinic ZrO₂(-111), changing the ligands", "Adsorption of the compounds MCl3 on bare monoclinic ZrO₂(-111), changing the central atom M", "Adsorption of GaCl3 on bare oxides, changing the oxide"], "definition": "The energy of the slab with one adsorbate, less those of the relaxed clean slab and the free adsorbate, so that a negative one means binding. It has no zero-point, thermal or spin–orbit term.", "method": "Plane-wave PAW DFT, with a dipole correction and Gaussian smearing of 0.01 eV, extrapolated to none. r²SCAN+rVV10 relaxed the slabs at a cutoff of 570 eV with the Γ point. rev-vdW-DF2, RPBE-D3, HSE06-D3 and ωB97M-V are self-consistent single points on those structures, at 510 eV (570 for ωB97M-V). D3 is the dftd3 library's, with zero damping for RPBE and Becke–Johnson damping for HSE06. The free adsorbate is in a box, at Γ. The DFT code's cutoffs are the middle of a smooth edge, and its single points have its search for lower electronic states. The slab's runs have no spin, and that with the adsorbate was tested for a magnetic state.", "slab": "The slab was cut from the bulk crystal, with 3 trilayers, of which the lowest is held. Its back is bare and relaxed. Its cell has 72 O and 36 Zr, and one adsorbate on one side, which is 0.75 per nm².", "search": "The learned potential PET-MAD with D3 and another learned potential proposed poses from 208 starts and 48 further moves. DFT took a few steps in 10 trials, and went on to relax 4. The search was for the whole molecule, and didn't look for its reactions, whose products may lie much lower. Starts were put in contact, so a barrier may lie between the gas and a structure here.", "known_errors": "Against 25 measured energies of small molecules on bare MgO, TiO₂ and ZnO, r²SCAN+rVV10 passed our check. It missed them by 0.12 eV on average (20% of their mean), always binding too strongly, and changes between like cases by 0.08 eV (23%). The other methods' errors in the energies were 9% in rev-vdW-DF2, 17% in RPBE-D3, 24% in HSE06-D3 and 19% in ωB97M-V. None of those adsorbates had Cl or Ga, so this case counts as unchecked. In 76 adsorptions of molecules on silicon and, less often, its oxide and nitride, mostly weak ones, the mean differences from our values corrected to CCSD(T) were 8% (0.05 eV) for r²SCAN+rVV10, 10% for rev-vdW-DF2, 12% for ωB97M-V, 15% for RPBE-D3 and 17% for HSE06-D3. In 70 random cases, two searches that were at least as thorough as this one differed by over 0.05 eV in five (by up to 1.2 eV, or about 50%), and in a sixth only one of them found a minimum with the molecule whole. So a lower structure is missed in a few per cent or more. In 25 cases, 1.3 to 2 times the area moved the energy by 0.02 eV on average (1%), and 0.19 at most. In 27 cases on nine crystalline faces, a slab half as thick again moved it by 0.01 eV on average (1%) and 0.08 at most, but on rutile TiO₂(110) the thickness moved it by up to 0.3 eV (12%).", "notes": ["The energies count from a single molecule, but its vapour can be largely dimers or larger clusters, from which it would bind less strongly."], "adsorption_energy_eV": {"r²SCAN+rVV10": -2.96, "rev-vdW-DF2": -2.51, "RPBE-D3": -2.26, "HSE06-D3": -3.11, "ωB97M-V": -3.07}, "agreement": "The 5 functionals agree on the sign. They span 0.85 eV, or 29% of r²SCAN+rVV10's value.", "log10_of_the_desorption_rate_per_s": {"about": "Only an estimate, which takes the binding energy for the barrier. Its prefactor of 1e16 per second is assumed, and could be off by two or three powers of ten. Each 0.1 eV of error in the energy is about another, and r²SCAN+rVV10 mostly binds too strongly, so the true rate is probably higher, and may lie outside the range. A reaction may come first.", "150 °C": {"r²SCAN+rVV10": -19, "range_over_the_functionals": [-21, -11]}, "300 °C": {"r²SCAN+rVV10": -10, "range_over_the_functionals": [-11, -4]}}, "in_r²SCAN+rVV10": {"geometry": {"about": "A bond here is a distance within 0.4 Å of the sum of two covalent radii, or 0.3 Å with H.", "binding": "Its Ga is bonded to 1 O of the surface; 2 of its Cl are each bonded to 1 Zr of the surface.", "bonds_to_the_surface": {"adsorbate Ga (which had bonds to 3 Cl) to surface O (which had bonds to 2 Zr)": {"ang": [1.83], "bond_index_ICOBI": [0.7]}, "adsorbate Cl (which had bonds to 1 Ga) to surface Zr (which had bonds to 6 O)": {"ang": [2.75, 2.85], "bond_index_ICOBI": [0.32, 0.28]}}, "height_of_its_lowest_Cl_over_the_outermost_O_ang": 1.11, "its_most_changed_bonds_free_and_adsorbed_ang": {"Ga–Cl": [[2.1, 2.297], [2.1, 2.226], [2.1, 2.126]]}, "angles_free_and_adsorbed_deg": {"at its bonded Ga": [[120.0, 120.0, 120.0], [95.5, 110.1, 112.1]]}, "largest_move_in_the_slab_but_for_H_ang": {"O": 0.27}, "shortest_distance_to_its_periodic_images_ang": 8.68}, "parts_of_the_energy_eV": {"straining_the_slab": 1.18, "straining_the_adsorbate": 1.36, "joining_the_two_in_those_shapes": -5.5}, "rVV10's_term_within_the_whole_eV": -0.47, "bader_charges_e": {"net_on_the_adsorbate's_atoms": -0.12, "at_its_closest_bonds_before_and_after": {"adsorbate Ga (which had bonds to 3 Cl)": [1.61, 1.74], "surface O (which had bonds to 2 Zr)": [-1.21, -1.32], "adsorbate Cl (which had bonds to 1 Ga)": [-0.54, -0.62], "surface Zr (which had bonds to 6 O)": [2.65, 2.66]}}, "dipole_of_the_free_adsorbate_debye": 0.0, "shift_of_the_vacuum_level_on_adsorption_eV": 0.64, "vibrations": {"about": "Harmonic and unscaled. The slab is fixed but for atoms bonded to the adsorbate (unless 6.5 or more times as heavy as their partner), so some modes are partly the slab's. The zero-point change is with all of it fixed. The adsorbed list has only modes with over 12% of their kinetic energy on the adsorbate, so it may lack the Ga–O stretching against the surface, in which mostly the slab's lighter atom moves. Modes against the surface are rough, and those under 100 cm⁻¹ aren't listed.", "free_per_cm": [464, 464, 378, 138, 125, 125], "adsorbed_per_cm": [422, 352, 328, 299, 287, 248, 205, 199, 173, 166, 141, 127], "change_of_zero_point_energy_on_adsorption_eV": 0.04}, "other_relaxed_structures": [{"binding": "Its Ga is bonded to 1 O of the surface; 3 of its Cl are each bonded to 1 Zr of the surface.", "closest_bonds": ["adsorbate Ga (which had bonds to 3 Cl) to surface O (which had bonds to 3 Zr), 1.85 Å", "adsorbate Cl (which had bonds to 1 Ga) to surface Zr (which had bonds to 6 O), 2.86 Å"], "energy_from_the_same_zero_eV": -2.59}], "structure": {"about": "In Å, from the slab's nearest atom, with z along the outward normal.", "cell_ang": [[11.97, 0.0, 0.0], [-4.981, 11.115, 0.0], [0.0, 0.0, 30.0]], "adsorbate": ["Ga 0.01 -1.17 1.40", "Cl 0.39 -0.20 3.26", "Cl 1.56 -2.83 1.05", "Cl -1.74 -2.54 1.52"], "nearest_atoms_of_the_slab": ["O 0.00 0.00 0.00", "Zr -2.13 -2.87 -1.19", "Zr 1.06 -4.09 -1.45", "O 3.04 -4.59 -0.75", "O -2.73 -0.70 -0.66", "O 3.00 -0.67 -0.59", "O -0.14 -2.26 -1.48", "O -3.33 -4.47 -0.56", "Zr 4.17 -2.63 -0.95", "Zr 1.20 -0.69 -1.65", "O 2.28 -2.52 -2.22", "O -0.87 -4.62 -1.01", "Zr -1.57 1.10 -1.04"]}}, "orbital_levels_from_the_vacuum_eV": {"about": "A thin slab's edges differ from a thick crystal's, and may be those of either face. An empty level within 1.2 eV of the vacuum is left out.", "r²SCAN+rVV10": {"clean_slab_over_the_whole_zone": {"highest_filled": -6.85, "lowest_empty": -2.74}, "free_adsorbate": {"highest_filled": -8.37, "lowest_empty": -2.71}, "with_the_adsorbate_on_the_mesh": {"highest_filled": -7.52, "lowest_empty": -3.35, "shares_of_those_on_the_adsorbate": [0.0, 0.0]}}, "HSE06": {"clean_slab_over_the_whole_zone": {"highest_filled": -7.54, "lowest_empty": -2.34}, "free_adsorbate": {"highest_filled": -9.06, "lowest_empty": -2.45}, "with_the_adsorbate_on_the_mesh": {"highest_filled": -8.22, "lowest_empty": -2.96, "shares_of_those_on_the_adsorbate": [0.0, 0.0]}}}, "runs_below": "They are those on the slab with its adsorbate, and any that ran out of memory. The references' had like inputs, and are left out with their warnings. The first steps were stopped after six on purpose, which the DFT code can call a failure.", "run_times": ["relaxations with a learned potential, and not DFT (112 atoms): 22 s on one shared H100.", "search for poses with the learned potential PET-MAD-S 1.6.0 and D3 (112 atoms): 1,053 s on 16 vCPUs (AMD EPYC).", "r²SCAN+rVV10 first steps from several poses in the DFT code, 3 runs (112 atoms): 120 to 738 s each on 8 vCPUs (AMD EPYC, Intel Xeon).", "r²SCAN+rVV10 relaxation, 2 runs (112 atoms): 132 to 166 s each on 8 vCPUs (Intel Xeon).", "r²SCAN+rVV10 forces at displaced structures, for vibrations, in the DFT code (112 atoms): 1,132 s on 8 vCPUs (AMD EPYC).", "r²SCAN+rVV10 single point, 3 runs (112 atoms): 176 to 470 s each on 8 vCPUs (AMD EPYC, Intel Xeon).", "rev-vdW-DF2 and RPBE single points (112 atoms): 156 s on 8 vCPUs (Intel Xeon).", "HSE06 single point (112 atoms): 1,162 s on 8 vCPUs (Intel Xeon).", "run in the DFT code that needed more memory: 1,654 s on 8 vCPUs (Intel Xeon).", "ωB97M-V single point (112 atoms): 1,129 s on 16 vCPUs (AMD EPYC)."]}